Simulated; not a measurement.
{"formula": "YPt3", "space_group": "Pm-3m", "property": "relaxed structure and ground state", "method": {"name": "PBE0", "program": "dft", "in_general": "The crystal is relaxed with density functional theory in a plane-wave PAW code, using PBE0, a hybrid functional with a quarter of exact exchange, with spin. DFT starts from a learned potential's guess (PET-MAD or PET-OMat) where that lies near the starting structure, and from the starting structure too where the guess goes far. A few collinear magnetic orders are tried wherever a moment survives, and the relaxation keeps the starting symmetry unless such an order lowers it. All this is at 0 K, for perfectly ordered crystals, without zero-point energy, spin–orbit coupling, a Hubbard U or long-range dispersion forces. Here r²SCAN relaxes each crystal first and searches its magnetic orders. PBE0 then relaxes it again on a coarser k-mesh, and its energy is corrected to the usual mesh by the change that r²SCAN shows between the two. In HSE06, where we tested it, that leaves an error of about 2 meV per atom in an insulator, and up to 20 in a metal. Where both functionals give a crystal no moments and a gap of over 0.15 eV, and r²SCAN shows that the coarser mesh displaces its structure, that is corrected in the same way."}, "notes": ["PBE0 began from r²SCAN's result, and ran on a coarser k-mesh. Its energy is corrected to the usual mesh by the change that r²SCAN shows between the two, which in a metal leaves it uncertain by 5 to 20 meV per atom."], "values": {"volume_Å3_per_atom": 17.08, "density_g_per_cm3": 16.38, "formation_energy_eV_per_atom": -1.12, "band_gap_eV": 0.0, "magnetic_order": "none"}, "structure": {"cell": {"a": 4.088}, "sites": [["Y", "1a", 0, 0, 0], ["Pt", "3c", 0, 0.5, 0.5]], "relaxed_in": "PBE0", "starting_structure": "a measured one from the Crystallography Open Database", "before_relaxation": {"space_group": "Pm-3m", "cell": {"a": 4.069}, "sites": [["Y", "1a", 0, 0, 0], ["Pt", "3c", 0, 0.5, 0.5]]}}, "measured": ["Measured at an unlisted temperature: a = 4.069 Å (Erdmann and Keller, Journal of Solid State Chemistry 7, 40, 1973; COD 1537937). The relaxed volume is 1.4% larger."], "notes_on_the_results": {"notes": ["Relaxed YPt₃: space group Pm-3m, 4 atoms in the primitive cell, 17.08 Å³ per atom, 16.38 g/cm³", "Neighbours: Y has 12 Pt at 2.89 Å [cuboctahedron]. Pt has 4 Y at 2.89 Å and 8 Pt at 2.89 Å [cuboctahedron].", "Formation energy: −1.120 eV per atom, from hcp Y (space group P6_3/mmc, ferromagnetic in the lowest state that our search found in PBE0, unlike the real metal) and fcc Pt (space group Fm-3m, ferromagnetic in the lowest state that our search found in PBE0, unlike the real metal).", "Magnetism: no moments. No lower state with moments came from a search in r²SCAN, or from a start with high spins in PBE0.", "r²SCAN had relaxed the crystal to 17.19 Å³ per atom.", "Band gap (PBE0): none, so it is a metal."]}, "run_times": {"this_calculation": ["r²SCAN single point, 6 runs (4 atoms): from 3 s (500 k-points, light settings) to 8 s (3,456 k-points) on 4 vCPUs, summing to 31 s.", "r²SCAN relaxation, 2 runs (4 atoms): 7 s (9×9×9 k-mesh, 5 steps) and 10 s (3,456 k-points, 4 steps) on 4 vCPUs (Intel Xeon 6975P-C).", "PBE0 single point, 3 runs (4 atoms, 500 k-points): from 30 s to 1.8 min (spin-polarised) on 16 vCPUs, summing to 3.8 min.", "PBE0 relaxation (4 atoms, 500 k-points, 5 steps): 3.5 min on 16 vCPUs (AMD EPYC).", "Together these used 2.0 vCPU-hours."]}}